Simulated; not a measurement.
{"formula": "CsMgSbCl6", "space_group": "P312", "property": "spin–orbit splittings at the band edges", "method": {"name": "r²SCAN with spin–orbit coupling", "program": "dft", "known_error": "In our tests on 11 semiconductors with no atom heavier than tellurium, r²SCAN's split-off energies were typically 5% under the measured ones (in Carrier and Wei, arXiv:cond-mat/0403409), while its gaps are usually too narrow, and its spin splittings have had only one test against measurement (Sakano et al., arXiv:1205.3005)."}, "notes": ["The bands, and so the gap, were made self-consistent with spin–orbit coupling, with no atom moved.", "Coordinates of k are in the reciprocal axes of the conventional cell.", "The remaining notes are on the crystal's structure and ground state.", "The gap of a halide in r²SCAN+rVV10 is typically 25 to 35% too narrow, by our tests.", "With spin–orbit coupling a gap in r²SCAN+rVV10 is usually too narrow, so it needn't be nearer the real one than the gap without."], "caution": "Some of these results are doubtful; see the notes after them.", "structure": {"cell": {"a": 6.698, "c": 7.69}, "sites": [["Cs", "1a", 0, 0, 0], ["Mg", "1d", "1/3", "2/3", 0.5], ["Sb", "1f", "2/3", "1/3", 0.5], ["Cl", "6l", 0.0174, 0.3783, 0.6918]], "relaxed_in": "r²SCAN+rVV10", "starting_structure": "a calculated one from the Alexandria database"}, "values": {"r²SCAN_gap_without_the_coupling_eV": 3.81, "r²SCAN_gap_with_the_coupling_eV": 3.54, "valence_top_at": "H", "conduction_bottom_at": "near k = (0.33, 0.33, 0.25)", "valence_spin_splitting_meV": 14, "conduction_spin_splitting_meV": 480}, "ground_state": {"method": "r²SCAN+rVV10", "program": "dft", "energy_above_hull_meV_per_atom": 56, "magnetic_order": "none"}, "notes_on_the_results": {"notes": ["Without the coupling, the conduction edge at A has three levels within 434 meV. With it, the second pair of levels there lies 574 meV higher than the first, and the third 807 meV higher. The closest fit to one threefold level has a split-off energy of 570 meV. That doesn't count as a value, since levels so far apart may be unrelated, and fit by chance.", "Without the coupling, the valence edge isn't a threefold level that lies clear of the other bands, so it gets no split-off energy.", "Spins at the valence edge: the band's two branches lie 14 meV apart, with their spins along [0 0 1]. The edge is a valley away from the k-points at which time reversal makes them meet, so it has no linear coefficient.", "Spins at the conduction edge: the next level's spin isn't opposed to the edge's. The edge and the nearest level with an opposed spin lie 485 meV apart, with their spins along [0 0 1]. The edge is a valley away from the k-points at which time reversal makes them meet, so it has no linear coefficient. Of such points the band comes nearest to the edge at A, 76 meV higher, near which its branches part by 2αk, with α of 0.25 eV Å across [0 0 1] and next to nothing along it."]}, "run_times": {"this_property": ["r²SCAN single point, 2 runs (9 atoms): 6 s (48 k-points) and 15 s (150 k-points) on 4 vCPUs.", "r²SCAN single point with band energies, 2 runs (9 atoms, 48 k-points): 11 s (bands at 34 k-points) and 13 s (bands at 17 k-points) on 4 vCPUs.", "r²SCAN+SOC single point with band energies (9 atoms, 48 k-points, with a search for the band edges over many further k-points): 44 s on 16 vCPUs (Intel Xeon).", "Together these used 15 vCPU-minutes."]}}